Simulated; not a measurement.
{"formula": "Ca2Ge", "space_group": "Pnma", "property": "point defect", "of": {"defect": "interstitial Li"}, "method": {"name": "r²SCAN supercell at one k-point, searched from several starting structures in PBEsol, corrected for its size, and set against HSE06's band edges", "program": "VASP 6.6.1, with our DFT code for the band edges and the permittivity, and pydefect 0.10.1 for the correction", "known_error": "This sort of defect wasn't checked systematically, but donors' levels deeper than 0.1 eV were 0.4 eV from measured ones on average, and anion vacancies' 0.6 eV; formation energies were 0.5 eV off for Schottky and Frenkel pairs, nearly all in halides, and a like calculation of neutral oxygen vacancies was 0.8 eV off."}, "notes": ["Charges from +1 to −1 were calculated, in a supercell of 48 atoms whose images lie 11.8 Å apart. There, at one mean-value k-point, away from Γ, VASP relaxed nine defect structures with PBEsol, and then, with r²SCAN, the best at each charge that the defect held. A relaxation stops, often at its first step in the second functional, once it is predicted to gain under 4 meV more in the first or 8 meV in the second, and that gain is counted. One that runs out of steps may have up to 50 meV left. The size correction (after Kumagai and Oba) uses a static permittivity of 23 to 27 by axis.", "Only its likeliest places were calculated, so a lower one may have been missed. Only the nearest neighbours are listed, so longer bonds may be left out."], "caution": "Some of these results are doubtful; see the notes after them.", "structure": {"cell": {"a": 7.654, "b": 4.832, "c": 9.015}, "sites": [["Ca", "4c", 0.0188, 0.25, 0.1768], ["Ca", "4c", 0.1531, 0.25, 0.5757], ["Ge", "4c", 0.2536, 0.25, 0.8966]], "relaxed_in": "r²SCAN", "starting_structure": "a calculated one from the Materials Project"}, "values": {"host_band_gap_eV": 0.74, "stable_charges": [1, 0], "transition_levels": [{"charges": "+1/0", "above_valence_band_eV": 0.73, "below_conduction_band_eV": 0.01, "kind": "shallow donor"}], "formation_energy_with_fermi_level_at_valence_band_top_eV": {"+1": 0.47, "0": 1.2}, "formation_energy_with_fermi_level_in_mid_gap_eV": 0.84, "growth_for_these_energies": {"favours_the_defect": "most", "chemical_potentials_from_elements_at_0_K_eV": {"Li": 0.0}, "in_equilibrium_with": ["elemental Li"]}}, "ground_state": {"method": "r²SCAN", "program": "our DFT code", "energy_above_hull_meV_per_atom": 0, "magnetic_order": "none"}, "notes_on_the_results": {"notes": ["Aligned by the mean electrostatic potential, HSE06's valence-band top lies 0.06 eV below r²SCAN's, and its conduction-band bottom 0.08 eV above r²SCAN's, whose gap is 0.60 eV with the supercell's settings. Unless it is said below, a deep level stays put while those edges move, so its depth changes by that edge's shift.", "The level (+1/0) is shallow: no deeper state of its electron was found by a search that began in PBEsol, and a hydrogen-like model with a calculated band mass of 0.31 free-electron masses binds it by under 0.01 eV.", "At a charge of +1, it has 2 Ge at 2.46 to 2.77 Å and 4 Ca at 2.68 to 2.94 Å.", "With the Fermi level at the valence-band top, the formation energy is 2.88 eV at a charge of −1. By these runs that charge is never stable, and in a larger cell the defect may not keep it.", "Another form of this crystal is 1 meV per atom lower, so this one may be unstable to a distortion that this supercell can't hold.", "The remaining notes are on the crystal's structure and ground state.", "At its size, the gap in r²SCAN is typically 20 to 40% too narrow, by our tests, and can be under half the real one."]}, "run_times": {"this_property": ["Our DFT code, r²SCAN single point (12 atoms, 45 k-points): 9 s on 4 vCPUs (AMD EPYC).", "Our DFT code, HSE06 single point with band energies (12 atoms, 54 k-points, bands at 3 k-points): 2.9 min on 16 vCPUs (AMD EPYC).", "Our DFT code, r²SCAN single point with band energies (12 atoms, 72 k-points, bands at 4 k-points): 10 s on 4 vCPUs (AMD EPYC).", "Our DFT code, r²SCAN DFPT Γ-point phonons, permittivity and Born charges with their ground state (12 atoms, 120 k-points, further k-points of its own for the field's response): 1.8 min on 16 vCPUs (AMD EPYC).", "pydefect, finite-size charge corrections, 9 runs: 1 to 2 s each on 4 vCPUs (AMD EPYC), summing to 17 s.", "Its runs, timed or not, include those on the perfect crystal, and any on an element, but not those behind its hull of competing phases."]}}